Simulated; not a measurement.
{"formula": "LaRh4In6", "space_group": "I-42m", "property": "Bader charges", "method": {"name": "r²SCAN, with Bader's analysis of the density", "program": "our DFT code", "known_error": "In our tests on over 100 crystals, our DFT code's and VASP's mean charges of an element differed by 0.01 e in the median, and by about 0.3 e at most, in perchlorates, where our DFT code's match a calculation with all the electrons."}, "notes": ["Sites are numbered by element in the order of the structure's list, and are given only where an element's atoms differ by 0.05 e or more.", "A Bader charge is not an oxidation state: in a salt it's usually smaller, and in an alloy it also counts how the atoms share the space.", "Our own script averages the atoms' charges, and gives any maximum of the density on a bond between two like atoms of a non-metal or metalloid to those atoms.", "Electrons between the atoms, as in an electride, count as an atom's unless the density has a maximum there."], "values": {"mean_charges_e": {"La": 1.48, "Rh": -0.91, "In": 0.36}, "charges_of_unlike_sites_e": {"In1": 0.4, "In2": 0.34}, "mean_basin_volumes_Å3": {"La": 23.3, "Rh": 21.0, "In": 21.9}}, "structure": {"cell": {"a": 6.928, "c": 9.938}, "sites": [["La", "2a", 0, 0, 0], ["Rh", "8i", 0.1774, 0.1774, 0.4262], ["In", "4c", 0, 0.5, 0], ["In", "8i", 0.1762, 0.1762, 0.7041]], "relaxed_in": "r²SCAN", "starting_structure": "a calculated one from the Alexandria database"}, "ground_state": {"method": "r²SCAN", "program": "our DFT code", "energy_above_hull_meV_per_atom": 66, "magnetic_order": "none"}, "run_times": {"this_property": ["Our DFT code, r²SCAN single point with Bader charges (11 atoms, 7×7×7 k-mesh): 46 s on 4 vCPUs (AMD EPYC)."]}}